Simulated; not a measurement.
{"what": "Modifying a surface, as before an etch: added N, on bare Mo(211)", "coverage": "12 N atoms in the cell, which is 12.4 per nm², or 3/2 for each (1×1) cell of the unreconstructed face", "series": "The coverage changes, through 1, 2, 4, 6, 8, 12 and 16 in the cell.", "method": "Plane-wave PAW DFT in our DFT code, with a smooth cutoff centred on 570 eV, a shifted 3×4 mesh, a dipole correction, and Gaussian smearing of 0.2 eV, extrapolated to zero. Slabs and gases were relaxed in r²SCAN+rVV10. RPBE and rev-vdW-DF2 are single points on the r²SCAN+rVV10 structures and lattice, and of those only rev-vdW-DF2 has dispersion. The cell keeps the untreated lattice, so a modified layer can be strained. Energies have no zero-point, thermal or spin–orbit terms, and none is a barrier. Each slab's energy had a search for lower electronic states, spin-polarised ones included. Each gas is the lowest of a few shapes, in each functional's own lowest spin, which needn't be the measured ground state.", "starting_surface": "Mo₆₄, over 96.8 Å². The slab was cut from the bulk crystal, with 8 atomic layers. The lowest 3 are held at the bulk's places.", "search": "Basin hopping with short anneals, on the learned potentials PET-MAD-XS and PET-MAD-S (1.6), which have no spin, tried 16,703 structures, with the added atoms on the surface, in its bonds and beneath it. From the lowest, 200 more were tried on another learned potential. The lowest structures at a lower coverage (repeated at other sites) were also tried here, first on a learned potential. The surface's own atoms could move, but none was added or lost. A structure didn't count if a molecule had come off, if two like added atoms had bonded, if one lay among the held atoms, or if it stood over 6 Å above the starting top. DFT calculated 8 of them and relaxed 8, with PET-MAD-S choosing the optimiser's steps. 10 others went uncalculated, for want of time. The lowest in this cell needn't be the real surface's form, nor one that it can reach.", "known_errors": "This kind's check against measurements passed for structures, and missed for energies and levels. In r²SCAN+rVV10, 25 bond lengths of adatoms on metals, Si and Ge were off by a mean 1.3% (0.03 Å), and the commonest site was right in all 30 layers, though for I on Ni(100) the lowest structure was a rebuilt one, and not the measured overlayer. It overbound H, O, Cl and I on metals by a mean 12% of the bond to the free atom (0.41 eV in 14 cases, against a mark of 8%), and by 28% in the four with a halogen. On those 14, rev-vdW-DF2 erred by 12% and RPBE by 5%. They take the lowest calculated coverage, which can be below the measured one. In r²SCAN+rVV10, eight changes of a work function, ionisation energy or electron affinity were off by a mean 38% (0.51 eV, against a mark of 25%), and 11 of 12 measured signs were right. The largest error was 87% (2.6 eV), for O on diamond, where the search found a rebuilt layer that the real surface needn't have. Against nine measured enthalpies of reactions among main-group gases, the bare electronic energies were off by a mean 2% (0.16 eV) in r²SCAN+rVV10, 8% in RPBE, 5% in rev-vdW-DF2 and 2% in HSE06. Against four of tungsten's fluorides, which also lack spin–orbit coupling, r²SCAN+rVV10 overbound by a mean 7% (0.9 eV). Removal energies haven't been checked against measurements, and aren't etch rates. They can jump by several eV between coverages, with how well the hole heals. Of about 1,600 whose remaining atoms another calculation also reached, a fifth were over 10% lower with the rest in its lowest known form. RPBE's removal energies can be far below the others'. In one test each on Si, TiN and HfO₂, relaxing the slabs in RPBE at its own volume raised them by 1, 5 and 19% (up to 0.65 eV), which closed under a fifth of that difference. A second search, twice as hard and from another seed, ended over 0.05 eV a cell above or below the first in 3 of 78 plain overlayers, and in 33 of 76 rebuilt layers. Those 33 differed by a median 3% of the mean reaction energy (0.04 eV), and four by over 10%. On the same structures and one k-point, VASP differed from our DFT code by a mean 0.7% in both 173 reaction energies (0.01 eV) and 100 removal energies (0.03 eV). Lower structures can still have been missed. A rebuilt layer's shift of levels depends on the structure that its search ended in, which all the methods share. In 76 such layers a second search moved it by a mean 22% (0.24 eV) in r²SCAN+rVV10, and by up to 2 eV, with a change of sign. It moved 78 plain overlayers' shifts by a mean 4%, and seven of those by 0.05 to 0.5 eV.", "doubts": ["Some of these results are doubtful; see the notes after them."], "lowest_structure_in_r²SCAN+rVV10": "Back bonds broken in the cell: 3. Added atoms that lie beneath a neighbour: 3. Atoms other than H, N, O, S and halogens that lie over 1.2 Å from the starting places that they best match: 1 Mo (up to 2.0 Å). New bonds among the surface's own atoms: 1 Mo–Mo.", "reaction_energies_eV (negative is downhill)": [{"reaction": "1/2 N₂(g) → N(surface)", "mean_from_the_starting_surface": {"r²SCAN+rVV10": -1.59, "RPBE": -1.02, "rev-vdW-DF2": -1.5}, "methods_on_its_sign": "they agree", "mean_from_8_to_12_in_the_cell": {"r²SCAN+rVV10": -1.38, "RPBE": -0.75, "rev-vdW-DF2": -1.32}}, {"reaction": "N(g) → N(surface)", "mean_from_the_starting_surface": {"r²SCAN+rVV10": -6.39, "RPBE": -6.08, "rev-vdW-DF2": -6.66}, "methods_on_its_sign": "they agree"}, {"reaction": "NH₃(g) → N(surface) + 3/2 H₂(g)", "mean_from_the_starting_surface": {"r²SCAN+rVV10": -0.6, "RPBE": -0.21, "rev-vdW-DF2": -0.66}, "methods_on_its_sign": "they agree"}], "taking_off_an_atom": {"about": "The energy to take one atom of the surface into the gas, alone or with ligands from within 5 Å. PET-MAD-S ranked up to 12 unlike atoms that have enough within that reach, mostly with only their own and the nearest others, and DFT relaxed what the easiest of those left behind. That had no further search, so each value is an upper bound on its reaction's energy in this cell. A lone atom was taken from a modified site. Bonds and moves are net changes, since a like atom can drop into the hole. Only these products were tried.", "from_this_surface": [{"leaves_as": "Mo(g)", "its_unpaired_electrons_in_r²SCAN+rVV10": 6, "energy_eV": {"r²SCAN+rVV10": 7.26, "RPBE": 6.59, "rev-vdW-DF2": 8.07}, "methods_on_the_sign": "they agree", "bonds_cut": {"Mo–Mo": 6, "Mo–N": 4}, "atoms_tried": 12, "largest_move_of_the_rest_Å": 0.29, "doubts": ["Some of these results are doubtful; see the notes after them."], "notes_on_the_results": {"doubts": ["It's magnetic in r²SCAN+rVV10 (1.7 μB over all atoms) but hardly or not at all in RPBE, so that may be r²SCAN's known excess of magnetism.", "In r²SCAN+rVV10 the program warned of: unconfirmed state.", "In RPBE the program warned of: unconfirmed state.", "In rev-vdW-DF2 the program warned of: unconfirmed state."]}}], "from_the_starting_surface": [{"leaves_as": "Mo(g)", "its_unpaired_electrons_in_r²SCAN+rVV10": 6, "energy_eV": {"r²SCAN+rVV10": 7.0, "RPBE": 6.47, "rev-vdW-DF2": 7.65}, "methods_on_the_sign": "they agree", "bonds_cut": {"Mo–Mo": 5}, "atoms_tried": 3, "largest_move_of_the_rest_Å": 0.06, "doubts": ["Some of these results are doubtful; see the notes after them."], "notes_on_the_results": {"doubts": ["It's magnetic in r²SCAN+rVV10 (1.6 μB over all atoms) but hardly or not at all in RPBE, so that may be r²SCAN's known excess of magnetism.", "In r²SCAN+rVV10 the program warned of: unconfirmed state.", "In RPBE the program warned of: unconfirmed state.", "In rev-vdW-DF2 the program warned of: unconfirmed state."]}}]}, "the_modified_layer": {"about": "All in r²SCAN+rVV10, as means over each group. For the surface's own atoms, two numbers are the values before and after the modification. Bonds are judged by distance. A back bond joins two of the starting surface's atoms, other than H and terminal groups, and counts as broken once it's 25% longer or another atom has gone into it. ICOHP (more negative for a stronger covalent bond, and not a bond energy) and the bond order ICOBI come from our DFT code's own, still provisional projection, and compare only between bonds of the same elements. Bader's charges are left out where their basins are in doubt. Löwdin's depend on the projection, and show only trends.", "added_atoms": [{"atoms": "4 N, bonded to 3 Mo", "height_over_those_Å": 0.98, "Bader_charge_e": -1.25, "Löwdin_charge_e": -0.67, "N–Mo": {"length_Å": 1.994, "range_Å": [1.85, 2.18], "ICOHP_eV": -5.41, "ICOBI": 0.84}}, {"atoms": "4 N, bonded to 4 Mo", "height_over_those_Å": 0.76, "Bader_charge_e": -1.36, "Löwdin_charge_e": -0.73, "N–Mo": {"length_Å": 2.078, "range_Å": [1.96, 2.18], "ICOHP_eV": -4.25, "ICOBI": 0.63}}, {"atoms": "3 N, bonded to 5 Mo, with at least one of those over 0.6 Å above it", "height_over_those_Å": 0.32, "Bader_charge_e": -1.48, "Löwdin_charge_e": -0.69, "N–Mo": {"length_Å": 2.079, "range_Å": [1.95, 2.2], "ICOHP_eV": -3.92, "ICOBI": 0.53}}, {"atoms": "1 N, bonded to 2 Mo", "height_over_those_Å": 0.82, "Bader_charge_e": -1.13, "Löwdin_charge_e": -0.59, "N–Mo": {"length_Å": 1.856, "range_Å": [1.8, 1.91], "ICOHP_eV": -7.78, "ICOBI": 1.27}}], "lowest_and_highest_added_atom_over_the_starting_top_Å": [-0.44, 1.8], "mean_distance_to_the_nearest_like_added_atom_Å": {"N": 2.79}, "the_surface's_atoms": [{"atoms": "7 Mo, bonded to 1 N of the added atoms", "rise_Å": -0.02, "Bader_charge_e": [0.08, 0.27], "change_of_Löwdin_charge_e": 0.1, "back_bonds_an_atom": {"before": 7.6, "kept": 7.3, "broken": 0.3, "new": {"Mo": 0.9}}, "kept_back_bonds": {"to": "Mo", "length_Å": [2.712, 2.765], "ICOHP_eV": [-2.04, -1.85], "ICOBI": [0.512, 0.447]}}, {"atoms": "1 Mo, bonded to 2 N of the added atoms", "rise_Å": -0.07, "Bader_charge_e": [0.05, 0.67], "change_of_Löwdin_charge_e": 0.33, "back_bonds_an_atom": {"before": 7.0, "kept": 6.0, "broken": 1.0, "new": {"Mo": 1.0}}, "kept_back_bonds": {"to": "Mo", "length_Å": [2.715, 2.782], "ICOHP_eV": [-2.05, -1.63], "ICOBI": [0.525, 0.407]}}, {"atoms": "8 Mo, bonded to 3 N of the added atoms", "rise_Å": 0.37, "Bader_charge_e": [-0.08, 1.15], "change_of_Löwdin_charge_e": 0.63, "back_bonds_an_atom": {"before": 5.8, "kept": 5.5, "broken": 0.2, "new": {"Mo": 1.5}}, "kept_back_bonds": {"to": "Mo", "length_Å": [2.676, 2.921], "ICOHP_eV": [-2.36, -1.15], "ICOBI": [0.649, 0.29]}}, {"atoms": "3 Mo, bonded to 4 N of the added atoms", "rise_Å": 0.58, "Bader_charge_e": [-0.16, 1.37], "change_of_Löwdin_charge_e": 0.8, "back_bonds_an_atom": {"before": 5.0, "kept": 4.7, "broken": 0.3, "new": {"Mo": 0.7}}, "kept_back_bonds": {"to": "Mo", "length_Å": [2.654, 2.868], "ICOHP_eV": [-2.55, -1.18], "ICOBI": [0.726, 0.331]}}], "broken_back_bonds_in_the_cell": 3, "the_cell's_net_and_summed_absolute_moments_μB": {"before": [0.0, 1.5], "after": [0.44, 1.5], "note": "1.4 of that last sum lies on the held atoms at the slab's back, and not in the modified layer."}}, "levels_eV": {"work_function_before_and_after": {"r²SCAN+rVV10": [4.2, 4.93], "RPBE": [3.93, 4.7], "rev-vdW-DF2": [4.35, 5.14]}, "its_change": {"r²SCAN+rVV10": 0.73, "RPBE": 0.77, "rev-vdW-DF2": 0.78}}, "other_structures": {"others_that_r²SCAN+rVV10_relaxed_to_within_0.01_to_0.2_eV_a_cell": 1, "some_with_other_sites_or_bonds (which needn't be the next lowest)": [{"r²SCAN+rVV10_energy_above_this_one_eV_a_cell": 0.17, "added_atoms": "4 N bonded to 2 Mo; 4 N bonded to 4 Mo; 4 N bonded to 5 Mo, with at least one of those over 0.6 Å above it. Broken bonds of the surface's own: 4."}, {"r²SCAN+rVV10_energy_above_this_one_eV_a_cell": 0.26, "added_atoms": "4 N bonded to 4 Mo; 4 N bonded to 5 Mo, with at least one of those over 0.6 Å above it; 2 N bonded to 2 Mo; 2 N bonded to 3 Mo. Broken bonds of the surface's own: 2."}, {"r²SCAN+rVV10_energy_above_this_one_eV_a_cell": 0.32, "added_atoms": "4 N bonded to 4 Mo; 4 N bonded to 5 Mo, with at least one of those over 0.6 Å above it; 3 N bonded to 3 Mo; 1 N bonded to 2 Mo. Broken bonds of the surface's own: 1."}]}, "structure": {"about": "Relaxed in r²SCAN+rVV10, in Cartesian Å, and without its 32 deepest atoms.", "cell": [[10.891, 0.0, 0.0], [0.0, 8.893, 0.0], [0.0, 0.0, 28.0]], "added": ["N 1.86 5.70 12.58", "N 2.14 8.74 12.29", "N 10.35 3.84 11.78", "N 9.98 7.14 11.73", "N 7.72 0.55 11.68", "N 4.82 3.75 11.68", "N 4.51 7.10 11.64", "N 7.25 6.19 11.62", "N 5.27 0.85 10.59", "N 8.04 3.53 10.49", "N 2.66 3.56 10.42", "N 0.08 0.98 10.34"], "others": ["Mo 1.04 7.22 11.91", "Mo 3.49 5.27 11.46", "Mo 9.00 5.24 11.32", "Mo 6.23 8.08 11.29", "Mo 3.42 8.73 11.02", "Mo 1.04 4.55 10.93", "Mo 6.35 4.49 10.88", "Mo 9.35 8.88 10.85", "Mo 7.17 1.73 10.19", "Mo 9.91 2.72 10.17", "Mo 4.37 2.51 10.06", "Mo 1.67 1.99 9.64", "Mo 10.11 6.64 9.63", "Mo 4.58 6.61 9.56", "Mo 7.33 6.73 9.56", "Mo 1.89 6.73 9.50", "Mo 5.52 0.06 8.54", "Mo 8.24 4.38 8.52", "Mo 2.78 4.41 8.45", "Mo 0.03 0.03 8.40", "Mo 8.27 0.03 8.40", "Mo 5.52 4.44 8.37", "Mo 0.06 4.41 8.37", "Mo 2.79 8.87 8.35", "Mo 6.38 2.23 7.21", "Mo 9.08 2.22 7.17", "Mo 3.69 2.21 7.17", "Mo 0.94 2.22 7.15", "Mo 9.10 6.64 7.09", "Mo 0.93 6.67 7.08", "Mo 6.39 6.68 7.08", "Mo 3.68 6.67 7.07"]}, "notes_on_the_results": {"doubts": ["It's magnetic in r²SCAN+rVV10 (1.5 μB over all atoms) but hardly or not at all in RPBE, so that may be r²SCAN's known excess of magnetism.", "Of the starting surface: It's magnetic in r²SCAN+rVV10 (1.5 μB over all atoms) but hardly or not at all in RPBE, so that may be r²SCAN's known excess of magnetism."]}, "run_times": ["r²SCAN+rVV10 relaxation of the starting surface in our DFT code, with other functionals' single points (64 atoms): 2,673 s on 32 vCPUs (AMD EPYC).", "r²SCAN+rVV10 relaxations of a gas in our DFT code, with other functionals' single points, 5 runs (1 to 4 atoms): 29 to 924 s each on 8 vCPUs (AMD EPYC, Intel Xeon).", "relaxations with the treatment undone, on the learned potential PET-MAD-S (1.6): 16 s on 32 vCPUs (AMD EPYC).", "r²SCAN+rVV10 relaxations of the surfaces that products leave behind, in our DFT code, with other functionals' single points, 2 runs (63 to 75 atoms): 2,198 to 6,151 s each on 32 vCPUs (AMD EPYC).", "basin hopping on the learned potentials PET-MAD-XS and PET-MAD-S (1.6), 2 runs (76 atoms): 1,127 to 1,674 s each on 16 vCPUs (AMD EPYC, Intel Xeon).", "random changes to structures, with no calculation: 7 s on 4 vCPUs (Intel Xeon).", "relaxations with a learned potential, and not DFT, 2 runs (76 atoms): 3 to 18 s each on one shared H100.", "r²SCAN+rVV10 relaxations of a coverage's candidates in our DFT code, with other functionals' single points, 4 runs (76 atoms): 6,341 to 22,894 s each on 32 vCPUs (AMD EPYC, Intel Xeon)."]}